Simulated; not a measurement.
{"material": "amorphous C₇₉H₂₁ at 2.713 g/cm³", "nominal_atomic_percent": {"C": 79.0, "H": 21.0}, "how_its_cells_were_made": "Learned potentials (NEPs) cooled 6 melts of about 115 atoms (starting temperature 4000 K) at 35 to 560 K/ps, at the stated density. Of several coolings of each, the amorphous one of lowest energy was annealed by the learned potential PET-MAD. The amorphous ones were 5 from NEP89. VASP, in r²SCAN+rVV10 without spin, then relaxed each glass's atoms at 0 K. Springs hindered gas molecules from forming while it was hot. The density is an input. So fast a quench leaves far more dangling bonds than a real film has, and the composition may really crystallise or unmix.", "remarks": ["Some of these results are doubtful; see the notes after them."], "cells": 5, "density": {"method": "It's an input.", "g_per_cm3": 2.71}, "pressure": {"method": "The static pressure at that density, in r²SCAN+rVV10 by our DFT code.", "known_error": "It was within 1.5 GPa of VASP's in 19 films. It depends on the quench, and isn't a prediction of a deposited film's stress.", "caution": "Some of these results are doubtful; see the notes after them.", "gpa": 19.4, "notes_on_the_results": {"caution": ["At this density the quenched network is strongly compressed, so the values below aren't those of a film that is free of stress."]}}, "thermal_conductivity": {"method": "Calculated by the harmonic theory of Allen and Feldman, in r²SCAN+rVV10 without spin, by our plane-wave PAW DFT code. That relaxed each cell's atoms again at its volume, to 0.003 eV/Å, and found its force constants by perturbation theory, at 500 eV and the k-point (¼, ¼, ¼). They were interpolated to 4×4×4 wavevectors, with the long-ranged forces of the Born charges. Those forces are left out in cells 1, 2 and 5, where the filled and empty levels at that k-point, which may be a defect's, lie within 0.5 eV, and the levels there are smeared by 0.05 eV. A mode's diffusivity sums its couplings to the others by the heat flux, and we gave that sum's delta function a Gaussian's standard deviation of 3 to 3.1 meV, which is four spacings of the lower half of the modes. The modes have Bose–Einstein statistics, and the structure is frozen at every temperature. Anharmonicity, the long free paths of sound waves, any electrons' heat and a film's interfaces are left out.", "known_error": "It failed its check, and can read far too low. For 17 films of silicon nitride, silicon and carbon at room temperature, it gave a median 0.7 of the measured value, and 0.4 to 1.0 for eight in ten. It told them apart no better than one constant does. Hydrogenated silicon came out at a third of the measured value, and a bulk diamond-like carbon at under a tenth. Three carbon films read 0.8 to 1.5 at room temperature, and 0.4 to 0.9 at 100 K.", "numerical_tests": "In tests on ten networks' cells, more k-points moved the value at 300 K by 1% or less, and the Born charges' forces by up to 3%. Twice the atoms raised silicon's by 11%. VASP's force constants, with our own sum, agreed within about 1% in one cell.", "cautions": ["Some of these results are doubtful; see the notes after them."], "at_300_k_w_per_m_k": 1.83, "its_standard_error_over_the_cells": 0.05, "by_cell_at_300_k_w_per_m_k": {"1": 1.89, "2": 1.78, "3": 1.72, "4": 1.77, "5": 1.99}, "thermal_diffusivity_at_300_k_mm2_per_s": 0.951, "by_temperature_w_per_m_k": {"100 K": 0.406, "150 K": 0.775, "200 K": 1.16, "250 K": 1.52, "300 K": 1.83, "400 K": 2.32, "500 K": 2.65, "600 K": 2.89}, "notes_on_the_results": {"cautions": ["In cells 1, 3 and 5, halving or doubling the Gaussian changes the value at 300 K by 11 to 12%.", "In every cell, halving or doubling the Gaussian changes the value at 100 K by 28 to 39%."]}}, "minimum_thermal_conductivity": {"method": "Cahill and Pohl's formula, for comparison, with the speeds of sound from Voigt's averages of VASP's r²SCAN+rVV10 elastic constants. For those a learned potential proposed how the ions follow a strain.", "known_error": "For 17 films, the value at 300 K was a median 0.75 of the measured one, and 0.55 to 1.5 for eight in ten. It told them apart no better than one constant does.", "longitudinal_and_transverse_speeds_km_per_s": [14.4, 8.57], "at_300_k_w_per_m_k": 2.0, "at_high_temperature_w_per_m_k": 5.3}, "thermodynamics": {"method": "Our harmonic sums over the same r²SCAN+rVV10 modes of our DFT code, at constant volume.", "known_error": "They weren't checked against measurements. They leave out anharmonicity, expansion, the glass transition and the configurational entropy.", "heat_capacity_j_per_g_k": {"100 K": 0.0786, "150 K": 0.201, "200 K": 0.357, "250 K": 0.53, "300 K": 0.709, "400 K": 1.05, "500 K": 1.33, "600 K": 1.55}, "vibrational_entropy_at_300_k_j_per_k_and_mole_of_atoms": 3.6, "zero_point_energy_mev_per_atom": 208.0}, "vibrations": {"method": "Our sums over the same harmonic r²SCAN+rVV10 modes and Allen–Feldman diffusivities of our DFT code, with the cells pooled. A participation ratio is 1 where all atoms share a mode's energy equally.", "known_error": "They weren't checked against measurements. In four cells of various glasses, VASP's wavenumbers agreed within about 5 cm⁻¹ (root mean square). So small a cell describes the lowest band poorly, and overstates a localised mode's participation ratio.", "columns": ["per cent of the modes", "their mean diffusivity in mm²/s", "per cent of the conductivity at 300 K", "their mean participation ratio at Γ", "per cent of the infrared intensity at Γ, by the Born charges of cells 3 and 4"], "by_wavenumber_per_cm": {"0 to 200": [1.1, 3.459, 14.1, 0.16, 0.4], "200 to 400": [7.0, 1.312, 29.5, 0.4, 3.0], "400 to 600": [11.8, 0.931, 26.5, 0.44, 6.8], "600 to 800": [14.1, 0.778, 17.9, 0.46, 12.3], "800 to 1000": [12.6, 0.64, 8.1, 0.4, 10.1], "1000 to 1200": [14.8, 0.353, 3.0, 0.36, 15.0], "1200 to 1400": [18.6, 0.157, 0.9, 0.28, 17.1], "1400 to 1600": [9.1, 0.058, 0.1, 0.12, 14.9], "1600 to 1800": [3.7, 0.019, 0.0, 0.04, 5.4], "1800 to 2000": [0.2, 0.0, 0.0, 0.02, 0.5], "2800 to 3000": [0.5, 0.0, 0.0, 0.01, 1.0], "3000 to 3200": [4.1, 0.002, 0.0, 0.01, 5.2], "3200 to 3400": [2.0, 0.002, 0.0, 0.01, 7.4], "3400 to 3600": [0.3, 0.0, 0.0, 0.01, 0.7]}}, "notes_on_the_results": {"remarks": ["1 of the 6 melts ended with crystallites or stacked layers, and is left out."]}, "run_times": ["r²SCAN+rVV10 relaxation, perturbation theory and Allen–Feldman sums in our DFT code, 3 runs (114 to 115 atoms): 361 to 401 s each on 16 vCPUs (AMD EPYC, Intel Xeon).", "r²SCAN+rVV10 relaxation, perturbation theory with a field and Allen–Feldman sums in our DFT code, 2 runs (114 to 115 atoms): 428 to 473 s each on 16 vCPUs (AMD EPYC)."]}